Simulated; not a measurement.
{"formula": "TiNbMn", "space_group": "I4mm", "property": "optical response and colour of a metal", "method": {"name": "r²SCAN", "program": "dft", "known_error": "In our tests on 21 metals, its reflectance near 633 nm missed the measured one by 4 percentage points in the median, but by 19 to 28 in copper, TiN and AuAl₂, and in an earlier test by 38 in VN."}, "notes": ["The spectrum is that of independent particles, without local fields or spin–orbit coupling. The free electrons' damping isn't calculated, but taken as 0.1 eV. The transitions between bands are smeared by 0.1 eV, and their lifetimes, which would smooth peaks and dips, are left out.", "A reflectance is a flat surface's at normal incidence, and the colour is that of its mirror reflection in daylight. They and ε are means over polarisations. The film is free-standing and has that mean ε, and the sunlight is AM1.5G. The sphere is far smaller than the wavelength, and a value for a range is a mean over photon energy.", "The lowest plasmon is taken as the first energy at which ε₁ rises through zero with an ε₂ under 2, or under 5 if that zero is sharp. The strongest peak of energy loss can lie far higher. Over 8 eV ε₁ often grazes zero, so the plasmon can be many eV wide, and another zero could have counted. Its energy hasn't been tested against measurement."], "values": {"unscreened_plasma_energy_of_free_electrons_eV": 4.77, "least_unscreened_plasma_energy_over_polarisations_eV": 3.94, "polarisation_of_plasmon_and_onset": "across c", "lowest_plasmon_eV": 10.57, "interband_onset_eV": null, "reflectance_percent": {"450 nm": 63, "550 nm": 64, "633 nm": 61, "650 nm": 60}, "permittivity_at_633_nm": {"ε1": 13, "ε2": 40}, "interband_ε2": {"0.5 eV": 91, "0.75 eV": 35, "1 eV": 24, "1.25 eV": 22, "1.5 eV": 28, "2 eV": 41, "3 eV": 26, "5 eV": 13}, "colour_CIELAB": {"L*": 83, "a*": -1, "b*": 0, "C*": 1}, "sunlight_absorbed_by_an_opaque_piece_percent": 39, "daylight_through_a_10_nm_film_percent": 10, "width_of_hyperbolic_range_eV": 0.0, "absorption_of_a_small_sphere_in_water_um2_per_um3": {"400 to 700 nm": 7.9, "700 to 1350 nm": 3.8}, "mean_interband_ε2_from_800_to_2500_nm": 34}, "structure": {"cell": {"a": 3.04, "c": 9.662}, "sites": [["Ti", "2a", 0, 0, 0], ["Nb", "2a", 0, 0, 0.3039], ["Mn", "2a", 0, 0, 0.6517]], "relaxed_in": "r²SCAN", "starting_structure": "a guess, made by putting other elements into a known structure and scaling its cell"}, "ground_state": {"method": "r²SCAN", "program": "dft", "energy_above_hull_meV_per_atom": 68, "magnetic_order": "none"}, "notes_on_the_results": {"notes": ["The free electrons' plasma energy is 4.77 eV (5.1 across c and 3.9 along c). The plasmon is given for light polarised across c, where the crystal conducts best. That polarisation's ε₁ first rises through zero at 1.05 eV, but with an ε₂ of 24 that is too damped to count as a plasmon. The lowest zero that is sharp, or has little loss, is the plasmon at 10.57 eV.", "Up to 8 eV, the mean ε₂ of the transitions between bands has a local peak of 42 at 2.1 eV. For light polarised across c, the ε₂ of the transitions between bands is already over 1 at 0.3 eV, the lowest energy that is looked at, so no onset is given. A clear window, in which it stays under 1 just above the plasmon, is looked for only where the plasmon lies under 5 eV.", "At 633 nm, depending on the polarisation, it reflects 62% across c and 59% along c, a contrast of 3 points.", "Between 0.5 and 5 eV, a small sphere of it in water absorbs with its most prominent peak at 1.11 eV, where its cross-section for each volume is 4.6 μm² per μm³ and ε is 4.2 + 23i for the polarisation that absorbs most. By 5 eV that cross-section has risen further, to 35. The sphere's plasmon needs ε₁ near −3.5 and a small ε₂.", "From 2.21 eV to 2.64 eV, ε₁ is negative for one polarisation and positive for another. But to count as hyperbolic it has to be larger in size than ε₂ in both, and no such range is 0.05 eV wide. Within that stretch it comes nearest at 2.52 eV, where ε is −2.7 + 30i across c and 2.8 + 34i along c."]}, "run_times": {"this_property": ["r²SCAN single point with independent-particle optics (3 atoms, 1,200 k-points, 300-point k-mesh for the optics, 51 bands, k·p interpolation between the k-points): 27 s on 4 vCPUs (AMD EPYC)."]}}